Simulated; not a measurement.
{"formula": "LaLu3S6", "space_group": "P2_1/m", "property": "elastic stiffness", "method": {"name": "r²SCAN, from the stresses under strains of about 1% with the atoms relaxed, at 0 K", "program": "dft", "known_error": "In our tests of r²SCAN on semiconductors and insulators without moments, the bulk modulus was typically 6% from the measured one (167 crystals), and the shear modulus 4%, mostly too high (57)."}, "notes": ["The constants are the independent ones, in Voigt's notation, with x along a and y in the plane of a and b.", "The first three moduli are a polycrystal's, as Hill's means of Reuss's and Voigt's bounds, and they give the sound speeds and the Debye temperature. The hydrostatic bulk modulus is a single crystal's, in the limit of zero pressure. The minimum conductivity is Cahill's estimate of what vibrations alone would carry in the same solid fully disordered, at high temperature, and isn't the crystal's.", "An elastically stable crystal can still have unstable vibrations.", "The remaining notes are on the crystal's structure and ground state.", "The gap in r²SCAN is typically 20 to 30% too narrow, by our tests."], "values": {"bulk_modulus_GPa": 78.8, "shear_modulus_GPa": 39.6, "young_modulus_GPa": 102, "poisson_ratio": 0.28, "elastically_stable": true, "elastic_constants_GPa": {"C11": 130, "C12": 38.9, "C13": 56.4, "C22": 140, "C23": 54.5, "C33": 142, "C44": 43.5, "C55": 39.3, "C66": 31.3, "C15": 2.0, "C25": -0.5, "C35": -10.6, "C46": -2.2}, "density_g_per_cm3": 6.2, "hydrostatic_bulk_modulus_GPa": 78.4, "bulk_modulus_bounds_GPa": [78.4, 79.1], "shear_modulus_bounds_GPa": [38.9, 40.3], "universal_anisotropy_index": 0.19, "bulk_over_shear_modulus": 1.99, "young_moduli_along_x_y_z_GPa": [105, 116, 103], "linear_compressibilities_along_x_y_z_per_TPa": [4.82, 4.47, 3.47], "longitudinal_sound_speed_km_per_s": 4.6, "transverse_sound_speed_km_per_s": 2.53, "mean_sound_speed_km_per_s": 2.82, "debye_temperature_K": 295, "minimum_lattice_thermal_conductivity_W_per_m_K": 0.67}, "structure": {"cell": {"a": 10.967, "b": 3.946, "c": 11.205, "beta": 109.06}, "sites": [["La", "2e", 0.0523, 0.25, 0.1974], ["Lu", "2e", 0.1614, 0.25, 0.589], ["Lu", "2e", 0.4468, 0.25, 0.3343], ["Lu", "2e", 0.6783, 0.25, 0.0002], ["S", "2e", 0.1234, 0.25, 0.9639], ["S", "2e", 0.3915, 0.25, 0.5555], ["S", "2e", 0.4778, 0.25, 0.1114], ["S", "2e", 0.7267, 0.25, 0.7684], ["S", "2e", 0.7994, 0.25, 0.2513], ["S", "2e", 0.9183, 0.25, 0.5893]], "relaxed_in": "r²SCAN", "starting_structure": "a calculated one from the Materials Project"}, "ground_state": {"method": "r²SCAN", "program": "dft", "energy_above_hull_meV_per_atom": 0, "magnetic_order": "none"}, "run_times": {"this_property": ["r²SCAN relaxation in a fixed cell for the elastic constants, 9 runs (20 atoms, 48 k-points): from 19 s (3 steps) to 41 s (5 steps) on 16 vCPUs (AMD EPYC), summing to 4.5 min."]}}